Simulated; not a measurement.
{"formula": "Zr5Pt3", "space_group": "P6_3/mcm", "property": "surface energy and work function", "of": {"face": "(1 0 -1 0)", "terminations": ["ZrPt, with Zr at 1.77 Å beneath it as cut", "Zr, with Zr at 0.62 Å and Pt at 1.07 Å beneath it as cut"]}, "method": {"name": "r²SCAN on a slab", "program": "dft", "known_error": "In our r²SCAN tests, work functions were 0.2 eV too low on average and up to 0.7 (37 faces of 16 crystals), and five elements' mean surface energies within 21% of measurement; compounds' are untested."}, "notes": ["The surface stress is rough: in our test on one face of a metal, it went from 0.8 to 1.9 N/m with the mesh and the thickness.", "The cut breaks 27.0 Zr–Zr (3.37 to 3.54 Å) and 18.0 Zr–Pt (2.87 Å) bonds per nm², for the two new faces together.", "The slab's two sides differ, so its energy and stress are their means, and any pair of numbers is in the order of the terminations.", "The slab is bare and stoichiometric. A learned potential (PET-OMat) chose its cut and starting positions, from which r²SCAN relaxed it, with its middle held. A reconstruction may have been missed, and no other thickness was tried.", "The values leave out spin–orbit coupling."], "structure": {"cell": {"a": 8.274, "c": 5.371}, "sites": [["Zr", "4d", "1/3", "2/3", 0], ["Zr", "6g", 0.2468, 0, 0.25], ["Pt", "6g", 0.6039, 0, 0.25]], "relaxed_in": "r²SCAN", "starting_structure": "a calculated one from the Materials Project", "slab": {"atoms": 32, "thickness_A": 14.3, "surface_cell": {"a": 5.37, "b": 8.27, "gamma": 90.0}}}, "values": {"mean_surface_energy_J_per_m2": 1.83, "work_function_eV": [3.74, 3.68], "mean_tensile_surface_stress_averaged_over_directions_N_per_m": 1.2, "outer_atoms_move_out_from_slab_middle_A": [{"Pt": -0.14, "Zr": -0.14}, {"Zr": -0.26}]}, "ground_state": {"method": "r²SCAN", "program": "dft", "energy_above_hull_meV_per_atom": 16, "magnetic_order": "none"}, "run_times": {"this_property": ["The learned potential PET-OMat, first guess at the structure, which DFT may not use (16 atoms): 7 s on 4 vCPUs (Intel Xeon).", "The learned potential PET-OMat, screening and relaxations of candidate slabs, 3 runs (at most 112 atoms): from 58 s (1 face) to 4.7 min (11 faces) on 16 vCPUs (AMD EPYC), summing to 7.8 min.", "r²SCAN relaxation in a fixed cell, 5 runs (cell with vacuum): from 44 s (32 atoms, 25 k-points, 6 steps) to 12 min (96 atoms, 15 k-points, 9 steps) on 16 vCPUs (AMD EPYC), summing to 18 min.", "r²SCAN single point, 10 runs: from 16 s (16 atoms, 637 k-points) to 4.9 min (96 atoms, 28 k-points, cell with vacuum) on 16 vCPUs (AMD EPYC), summing to 14 min.", "Together these used 11 vCPU-hours.", "These runs were for 5 cuts of its faces together."]}}